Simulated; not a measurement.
{"formula": "NbRu2Pt", "space_group": "P4/mmm", "property": "orbital make-up of the electronic states", "method": {"name": "r²SCAN, with Löwdin's projections of the states", "program": "our DFT code", "known_error": "In our tests on 61 crystals, our DFT code and VASP agreed within 0.05 eV on a centre and 1 point on a share nine times in ten, but another choice of orbitals often changes a share by 10 to 60% of itself, and typically moves a centre by 0.1 eV, or by 0.3 for an early metal's d and 0.7 for a metal's p."}, "notes": ["Our DFT code projects the states on free atoms' orbitals, made orthogonal by Löwdin's method, and our own script averages over energy, so counts and shares are approximate.", "A shell's centre is the mean energy of the middle 80% of its filled states, over all its element's atoms, and its marks are the means around their 10% and 90% points. Its count includes its share of the bonds, so a formally empty shell has one too.", "Energies are from the Fermi level, and states are counted down to −12 eV, or −17 for Nb 4d. A shell may have gaps between its marks, so its centre is a mean and needn't be a level. Weight in a distant band can pull a mark far out, and the centre too.", "Densities of states are of both spins, and are converged to about 5%, except beside narrow peaks and in dips. Those at the Fermi level are averaged over about 0.1 eV, so beside a steep edge they take in its tail.", "The rest of the states lies in shells that aren't named, such as most elements' outer s, or in no orbital, as between the atoms. Most metals' empty p shells aren't projected on, so their neighbours' counts and shares take in part of that weight.", "These states are calculated without spin–orbit coupling, which would split Pt 5d."], "values": {"filled_shells": {"Nb 4d": {"electrons_per_atom": 4.1, "centre_eV": -3.06, "lower_mark_eV": -5.7, "upper_mark_eV": -0.8}, "Ru 4d": {"electrons_per_atom": 7.2, "centre_eV": -2.56, "lower_mark_eV": -5.3, "upper_mark_eV": -0.6}, "Pt 5d": {"electrons_per_atom": 8.7, "centre_eV": -4.2, "lower_mark_eV": -5.7, "upper_mark_eV": -1.6}}, "states_at_the_fermi_level_per_eV_per_atom": 0.69, "mean_states_per_eV_per_atom_in_ranges_from_the_fermi_level": {"−1.5 to 0 eV": 1.1, "−0.3 to 0 eV": 0.94, "0 to 0.3 eV": 0.53, "0 to 1.5 eV": 0.55}, "shares_at_the_fermi_level_percent": {"Ru 4d": 65, "Nb 4d": 12, "Pt 5d": 9, "the rest": 13}, "states_at_the_fermi_level_per_eV_per_atom_of_its_element": {"Nb 4d": 0.34, "Ru 4d": 0.91, "Pt 5d": 0.26}}, "structure": {"cell": {"a": 3.918, "c": 3.848}, "sites": [["Nb", "1a", 0, 0, 0], ["Ru", "2e", 0, 0.5, 0.5], ["Pt", "1c", 0.5, 0.5, 0]], "relaxed_in": "r²SCAN", "starting_structure": "a calculated one from the Alexandria database"}, "ground_state": {"method": "r²SCAN", "program": "our DFT code", "energy_above_hull_meV_per_atom": 0, "magnetic_order": "none"}, "notes_on_the_results": {"notes": ["Within 1.5 eV of the Fermi level the density of states, per eV and atom and averaged over about 0.1 eV, is highest (1.33) at −1.25 eV. Within 1.5 eV of the Fermi level it is lowest (0.42) at +0.50 eV."]}, "run_times": {"this_property": ["Our DFT code, r²SCAN single point with density of states (4 atoms, 9×9×9 k-mesh, 17×17×17 k-mesh for the density of states): 23 s on 4 vCPUs (AMD EPYC)."]}}